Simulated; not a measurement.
{"material": "amorphous HfSiO₄ on Si₃Ge", "family": "amorphous insulators on silicon, germanium and other cubic channels", "design": {"channel": "Si3Ge", "host": "Si", "guest": "Hf", "share": 0.5, "nitrogen": 0}, "what": "one periodic stack of amorphous HfSiO₄ and Si₃Ge(001), with two interfaces", "formula": "Hf20Ge24O96Si84", "method": "A stack is periodic, with two abrupt interfaces on Si₃Ge(001), and has no native oxide, interlayer, hydrogen or fixed charge. The insulator has just enough extra anions to take the electrons of the faces' cut bonds. The channel is an unstrained, ordered cell of eight atoms, and not a random alloy. The insulator was melted and quenched between the faces by the learned potential PET-MAD, with every mass set to 25 u, under restraints that keep the channel whole, its back bonds free of anions, the anions apart and the film unpolarised. Then r²SCAN relaxed it for up to about eight steps at one k-point, with the channel's inner planes held, and lined up the two sides by the potentials at their atoms. The insulator's edges are medians over 6 cells of the glass alone, which PET-MAD quenched and r²SCAN relaxed. They are from PBE0 with 1/ε∞ of exact exchange, in one snapshot of PET-MAD's zero-point and 300 K vibrations. The channel's edges are HSE06's at r²SCAN's lattice, with the valence edge raised as spin–orbit coupling raises r²SCAN's. The code is our DFT code, but for the channel's lattice and spin–orbit shift and the glass's ε∞, which are VASP's.", "check_against_measurements": {"summary": "This method failed its check, against internal photoemission from one group on 12 channels and photoemission from seven groups on silicon. Between channels, a change in the insulator's conduction edge over the channel's valence edge was 0.68 eV off (root mean square), where 0.5 was allowed and predicting no change gives 0.70. A change of insulator was 0.69 eV off for electrons, against 0.64, and 0.87 for holes, against 0.92. Without silica, both were about twice as far off as predicting no change. Against internal photoemission, the conduction edges of insulators other than silica lay 0.5 eV too low on silicon, on average, and 0.5 eV too high on germanium. Barriers for holes were 0.7 eV too high on average, and Al₂O₃'s and HfO₂'s on silicon 0.9 to 2.3 eV too high. Nine of the alloy channels weren't compared, SiGe among them. The channel's gap, which the barrier for electrons subtracts, is unchecked, as are the density, the permittivity and the bonds.", "properties": {}}, "caveats": ["The potential feels no long-range field, and it sets where the ions near the interface end up, and so the interface's dipole. Melting eight pairs again in r²SCAN moved their mean barriers by up to 0.7 eV, and the standard errors leave that out.", "A stack has a gap if r²SCAN gives it over 0.3 eV at its one k-point. The others are averaged in, and the mean is unsound if they are the majority.", "By our own rule, a cell is partly crystallised if its cations' strongest Bragg peak is over half a perfect crystal's. Glassy ones have 0.15 to 0.4 of it, and some lie between.", "The hybrid's gaps of these glasses can miss those of real films by about 2 eV either way. Silica's is 9.9 eV against a measured 8.9 (Afanas'ev and Stesmans, 2000)."], "against_photoemission": "This very pair wasn't compared. In the check's Si₀.₆Hf₀.₄O₂ on Si, the insulator's conduction edge over the channel's valence edge is 0.28 eV above one group's measured value, and the barrier for holes is 1.22 eV above one group's measured value. This design may miss by another amount.", "this_stack": {"electron_barrier_ev": 3.308, "hole_barrier_ev": 3.337, "r2scan_gap_at_one_k_point_ev": 0.053}, "mean_of_all_stacks": {"electron_barrier_ev": 2.419, "hole_barrier_ev": 4.226, "percent_with_a_gap": 80.0}, "partly_crystallised": false, "strongest_bragg_peak_of_the_cations": 0.19, "mean_atom_of_the_channel_faces": {"bonds_to_insulator_anions": 1.875, "bonds_to_insulator_cations": 0.0, "bonds_along_the_face": 0.0, "share_with_under_four_bonds": 0.125}, "largest_force_left_ev_angstrom": 0.133, "quench_ps": 13.8, "structure_from_learned_potential": {"lattice_angstrom": [[10.99, 0.0, 0.0], [0.0, 10.99, 0.0], [0.0, 0.0, 33.4]], "sites_fractional": [["Si", 0.974, 0.9979, 0.4165], ["Si", 0.2642, 0.2974, 0.4134], ["Si", 0.0145, 0.5195, 0.4077], ["Si", 0.2229, 0.7225, 0.419], ["Si", 0.5213, 0.0384, 0.3979], ["Si", 0.722, 0.2294, 0.415], ["Si", 0.4732, 0.4945, 0.4073], ["Si", 0.7662, 0.7917, 0.4203], ["Ge", 0.1236, 0.3822, 0.3671], ["Si", 0.36, 0.1422, 0.3717], ["Ge", 0.1211, 0.8785, 0.3785], ["Si", 0.3644, 0.6351, 0.3702], ["Ge", 0.6217, 0.3764, 0.3726], ["Si", 0.872, 0.1332, 0.373], ["Ge", 0.6251, 0.8718, 0.3711], ["Si", 0.8672, 0.6392, 0.3756], ["Si", 0.998, 0.2495, 0.3297], ["Ge", 0.2462, 0.9988, 0.3319], ["Si", 0.9985, 0.754, 0.3321], ["Ge", 0.2527, 0.5052, 0.3268], ["Si", 0.5003, 0.2513, 0.3295], ["Ge", 0.754, 0.0047, 0.3291], ["Si", 0.4965, 0.7494, 0.3296], ["Ge", 0.7515, 0.5052, 0.3316], ["Si", 0.1236, 0.1264, 0.2879], ["Si", 0.3764, 0.3736, 0.2879], ["Si", 0.1236, 0.6264, 0.2879], ["Si", 0.3764, 0.8736, 0.2879], ["Si", 0.6236, 0.1264, 0.2879], ["Si", 0.8764, 0.3736, 0.2879], ["Si", 0.6236, 0.6264, 0.2879], ["Si", 0.8764, 0.8736, 0.2879], ["Si", 0.9986, 0.0014, 0.2477], ["Si", 0.2514, 0.2486, 0.2477], ["Si", 0.9986, 0.5014, 0.2477], ["Si", 0.2514, 0.7486, 0.2477], ["Si", 0.4986, 0.0014, 0.2477], ["Si", 0.7514, 0.2486, 0.2477], ["Si", 0.4986, 0.5014, 0.2477], ["Si", 0.7514, 0.7486, 0.2477], ["Ge", 0.1236, 0.3736, 0.2066], ["Si", 0.3764, 0.1264, 0.2066], ["Ge", 0.1236, 0.8736, 0.2066], ["Si", 0.3764, 0.6264, 0.2066], ["Ge", 0.6236, 0.3736, 0.2066], ["Si", 0.8764, 0.1264, 0.2066], ["Ge", 0.6236, 0.8736, 0.2066], ["Si", 0.8764, 0.6264, 0.2066], ["Si", 0.9986, 0.2486, 0.1645], ["Ge", 0.2514, 0.0014, 0.1645], ["Si", 0.9986, 0.7486, 0.1645], ["Ge", 0.2514, 0.5014, 0.1645], ["Si", 0.4986, 0.2486, 0.1645], ["Ge", 0.7514, 0.0014, 0.1645], ["Si", 0.4986, 0.7486, 0.1645], ["Ge", 0.7514, 0.5014, 0.1645], ["Si", 0.1236, 0.1264, 0.1234], ["Si", 0.3764, 0.3736, 0.1234], ["Si", 0.1236, 0.6264, 0.1234], ["Si", 0.3764, 0.8736, 0.1234], ["Si", 0.6236, 0.1264, 0.1234], ["Si", 0.8764, 0.3736, 0.1234], ["Si", 0.6236, 0.6264, 0.1234], ["Si", 0.8764, 0.8736, 0.1234], ["Si", 0.0079, 0.9943, 0.0833], ["Si", 0.259, 0.2432, 0.0831], ["Si", 0.9993, 0.4991, 0.0866], ["Si", 0.2603, 0.7435, 0.0831], ["Si", 0.5017, 0.9999, 0.0826], ["Si", 0.7605, 0.2457, 0.0831], ["Si", 0.5045, 0.4964, 0.0816], ["Si", 0.7528, 0.7472, 0.0824], ["Ge", 0.13, 0.379, 0.049], ["Si", 0.38, 0.1197, 0.04], ["Ge", 0.1348, 0.8672, 0.0431], ["Si", 0.3905, 0.6282, 0.0398], ["Ge", 0.6404, 0.3744, 0.0413], ["Si", 0.9028, 0.1334, 0.0435], ["Ge", 0.6332, 0.8783, 0.0409], ["Si", 0.8782, 0.6141, 0.045], ["Si", 0.0355, 0.2565, 0.0016], ["Ge", 0.2611, 0.9779, 0.9881], ["Si", 0.0232, 0.7174, 0.0063], ["Ge", 0.2345, 0.5145, 0.0037], ["Si", 0.5399, 0.2199, 0.0027], ["Ge", 0.7661, 0.0217, 0.0018], ["Si", 0.4906, 0.7771, 0.9983], ["Ge", 0.7556, 0.5091, 0.9936], ["Si", 0.2734, 0.3504, 0.7743], ["Si", 0.1975, 0.6795, 0.705], ["Hf", 0.0594, 0.5718, 0.8812], ["O", 0.7044, 0.3165, 0.7839], ["Si", 0.0261, 0.0675, 0.5064], ["O", 0.6364, 0.7218, 0.533], ["O", 0.6865, 0.9519, 0.5274], ["O", 0.6112, 0.553, 0.7571], ["O", 0.0816, 0.7135, 0.5491], ["O", 0.2136, 0.2192, 0.8929], ["O", 0.1535, 0.2078, 0.9777], ["O", 0.8975, 0.1077, 0.5267], ["O", 0.8218, 0.8981, 0.6538], ["Hf", 0.2378, 0.6523, 0.5166], ["Hf", 0.7379, 0.431, 0.7286], ["Hf", 0.5168, 0.9646, 0.7725], ["Si", 0.6018, 0.5726, 0.8506], ["O", 0.4166, 0.5663, 0.5222], ["O", 0.3029, 0.3495, 0.5427], ["O", 0.0548, 0.1803, 0.8329], ["Si", 0.0878, 0.2608, 0.8713], ["O", 0.4688, 0.5602, 0.8305], ["Si", 0.6642, 0.6803, 0.774], ["O", 0.1694, 0.5887, 0.6682], ["Si", 0.6118, 0.758, 0.9155], ["O", 0.977, 0.7286, 0.6339], ["O", 0.0689, 0.9516, 0.6442], ["O", 0.5257, 0.5708, 0.4441], ["Si", 0.2046, 0.8872, 0.6494], ["O", 0.6019, 0.3196, 0.7115], ["O", 0.5842, 0.7294, 0.9634], ["O", 0.217, 0.784, 0.6154], ["O", 0.6588, 0.4364, 0.855], ["O", 0.9794, 0.3706, 0.5232], ["Hf", 0.307, 0.26, 0.9408], ["Si", 0.9863, 0.8272, 0.5423], ["Si", 0.7401, 0.3278, 0.8307], ["O", 0.2009, 0.2675, 0.4546], ["O", 0.8715, 0.8937, 0.4277], ["O", 0.9441, 0.4841, 0.9171], ["O", 0.6902, 0.2156, 0.8563], ["O", 0.0125, 0.0673, 0.4572], ["Si", 0.2712, 0.9015, 0.8233], ["O", 0.1328, 0.3253, 0.7628], ["O", 0.4874, 0.1405, 0.8928], ["O", 0.7479, 0.7942, 0.902], ["O", 0.5864, 0.6262, 0.8948], ["O", 0.5736, 0.9719, 0.6511], ["Si", 0.7237, 0.8194, 0.5115], ["O", 0.731, 0.4233, 0.6027], ["O", 0.75, 0.3298, 0.9277], ["O", 0.3767, 0.3907, 0.4227], ["O", 0.7586, 0.0851, 0.6157], ["Hf", 0.3167, 0.4464, 0.8524], ["Si", 0.8374, 0.475, 0.63], ["O", 0.7636, 0.2708, 0.4588], ["O", 0.1286, 0.1555, 0.5225], ["O", 0.9983, 0.7438, 0.898], ["O", 0.3311, 0.6488, 0.723], ["O", 0.2649, 0.5587, 0.5768], ["O", 0.9382, 0.7845, 0.9745], ["O", 0.3374, 0.0656, 0.9482], ["O", 0.545, 0.769, 0.7757], ["O", 0.692, 0.7914, 0.4631], ["Si", 0.3726, 0.4687, 0.5577], ["O", 0.4972, 0.4294, 0.5817], ["O", 0.0613, 0.927, 0.5173], ["O", 0.3672, 0.3196, 0.7379], ["O", 0.1198, 0.4016, 0.8583], ["O", 0.7954, 0.4947, 0.6746], ["Si", 0.4807, 0.2399, 0.7211], ["Si", 0.7196, 0.0074, 0.6547], ["O", 0.1596, 0.9636, 0.7998], ["O", 0.4236, 0.3763, 0.8947], ["O", 0.9618, 0.6251, 0.8326], ["Hf", 0.8713, 0.7794, 0.8568], ["O", 0.1323, 0.9483, 0.9556], ["O", 0.786, 0.7161, 0.7516], ["O", 0.2843, 0.4968, 0.7884], ["O", 0.9293, 0.8949, 0.5819], ["O", 0.1137, 0.6218, 0.4219], ["O", 0.965, 0.4326, 0.4424], ["Hf", 0.977, 0.9074, 0.9324], ["O", 0.8668, 0.7871, 0.5172], ["O", 0.3234, 0.9766, 0.6503], ["O", 0.2486, 0.9111, 0.8712], ["O", 0.4427, 0.1561, 0.6833], ["O", 0.6713, 0.4378, 0.5266], ["O", 0.2692, 0.4251, 0.9621], ["O", 0.968, 0.4948, 0.6136], ["Hf", 0.7498, 0.0907, 0.5577], ["O", 0.6964, 0.6617, 0.8243], ["O", 0.6884, 0.9917, 0.7804], ["Hf", 0.1174, 0.6296, 0.6138], ["O", 0.1219, 0.623, 0.9865], ["O", 0.2669, 0.7455, 0.4648], ["Hf", 0.3914, 0.6439, 0.7769], ["O", 0.9303, 0.3345, 0.9773], ["Hf", 0.9496, 0.6628, 0.7722], ["O", 0.3755, 0.854, 0.9821], ["Si", 0.4471, 0.0085, 0.675], ["O", 0.532, 0.1474, 0.7564], ["Hf", 0.6071, 0.5851, 0.4963], ["Hf", 0.3979, 0.99, 0.8947], ["O", 0.8546, 0.2866, 0.728], ["Si", 0.8951, 0.3499, 0.9285], ["O", 0.893, 0.4896, 0.7625], ["Hf", 0.9946, 0.0122, 0.8152], ["O", 0.772, 0.5653, 0.4742], ["O", 0.6411, 0.1207, 0.9897], ["O", 0.6433, 0.2345, 0.5609], ["O", 0.405, 0.9745, 0.8216], ["O", 0.8446, 0.0063, 0.9565], ["Si", 0.9491, 0.8712, 0.6303], ["O", 0.9789, 0.2513, 0.9047], ["O", 0.2349, 0.5885, 0.8789], ["O", 0.6166, 0.1219, 0.4228], ["O", 0.733, 0.076, 0.697], ["O", 0.1988, 0.8221, 0.6931], ["O", 0.9277, 0.8381, 0.8021], ["Si", 0.6307, 0.3772, 0.5689], ["Hf", 0.5872, 0.2861, 0.9006], ["Hf", 0.1534, 0.3304, 0.5088], ["O", 0.3159, 0.2943, 0.8166], ["O", 0.4916, 0.2775, 0.9607], ["O", 0.936, 0.9528, 0.8705], ["Hf", 0.7309, 0.1452, 0.7501], ["O", 0.1706, 0.515, 0.4955], ["O", 0.4497, 0.9417, 0.7184], ["O", 0.5162, 0.8616, 0.9028], ["O", 0.0946, 0.6682, 0.7403], ["O", 0.8997, 0.1252, 0.7792], ["Hf", 0.9607, 0.3097, 0.7779], ["O", 0.883, 0.3557, 0.8316], ["O", 0.2984, 0.7678, 0.8043], ["Hf", 0.8474, 0.4084, 0.4865]]}, "structure_after_r2scan": {"lattice_angstrom": [[10.99, 0.0, 0.0], [0.0, 10.99, 0.0], [0.0, 0.0, 33.4]], "sites_fractional": [["Si", 0.9731, 0.9931, 0.4146], ["Si", 0.2608, 0.2916, 0.4112], ["Si", 0.0085, 0.5175, 0.4069], ["Si", 0.2206, 0.7167, 0.4184], ["Si", 0.5237, 0.0385, 0.3949], ["Si", 0.7238, 0.2277, 0.4128], ["Si", 0.469, 0.4895, 0.4066], ["Si", 0.7637, 0.7888, 0.4155], ["Ge", 0.1191, 0.3805, 0.3669], ["Si", 0.3589, 0.14, 0.3704], ["Ge", 0.1229, 0.8763, 0.378], ["Si", 0.363, 0.6323, 0.3702], ["Ge", 0.6212, 0.3765, 0.3723], ["Si", 0.8739, 0.132, 0.3721], ["Ge", 0.6213, 0.8692, 0.3687], ["Si", 0.8644, 0.6364, 0.374], ["Si", 0.9975, 0.2482, 0.3286], ["Ge", 0.2463, 0.9969, 0.3309], ["Si", 0.9983, 0.7522, 0.3318], ["Ge", 0.2506, 0.5032, 0.3268], ["Si", 0.5007, 0.2509, 0.3291], ["Ge", 0.7538, 0.005, 0.3285], ["Si", 0.4934, 0.746, 0.3286], ["Ge", 0.7506, 0.5036, 0.3304], ["Si", 0.1236, 0.1264, 0.2879], ["Si", 0.3764, 0.3736, 0.2879], ["Si", 0.1236, 0.6264, 0.2879], ["Si", 0.3764, 0.8736, 0.2879], ["Si", 0.6236, 0.1264, 0.2879], ["Si", 0.8764, 0.3736, 0.2879], ["Si", 0.6236, 0.6264, 0.2879], ["Si", 0.8764, 0.8736, 0.2879], ["Si", 0.9986, 0.0014, 0.2477], ["Si", 0.2514, 0.2486, 0.2477], ["Si", 0.9986, 0.5014, 0.2477], ["Si", 0.2514, 0.7486, 0.2477], ["Si", 0.4986, 0.0014, 0.2477], ["Si", 0.7514, 0.2486, 0.2477], ["Si", 0.4986, 0.5014, 0.2477], ["Si", 0.7514, 0.7486, 0.2477], ["Ge", 0.1236, 0.3736, 0.2066], ["Si", 0.3764, 0.1264, 0.2066], ["Ge", 0.1236, 0.8736, 0.2066], ["Si", 0.3764, 0.6264, 0.2066], ["Ge", 0.6236, 0.3736, 0.2066], ["Si", 0.8764, 0.1264, 0.2066], ["Ge", 0.6236, 0.8736, 0.2066], ["Si", 0.8764, 0.6264, 0.2066], ["Si", 0.9986, 0.2486, 0.1645], ["Ge", 0.2514, 0.0014, 0.1645], ["Si", 0.9986, 0.7486, 0.1645], ["Ge", 0.2514, 0.5014, 0.1645], ["Si", 0.4986, 0.2486, 0.1645], ["Ge", 0.7514, 0.0014, 0.1645], ["Si", 0.4986, 0.7486, 0.1645], ["Ge", 0.7514, 0.5014, 0.1645], ["Si", 0.1236, 0.1264, 0.1234], ["Si", 0.3764, 0.3736, 0.1234], ["Si", 0.1236, 0.6264, 0.1234], ["Si", 0.3764, 0.8736, 0.1234], ["Si", 0.6236, 0.1264, 0.1234], ["Si", 0.8764, 0.3736, 0.1234], ["Si", 0.6236, 0.6264, 0.1234], ["Si", 0.8764, 0.8736, 0.1234], ["Si", 0.005, 0.9967, 0.083], ["Si", 0.2552, 0.2442, 0.0827], ["Si", 0.9985, 0.4992, 0.0867], ["Si", 0.2596, 0.7451, 0.0825], ["Si", 0.5019, 0.9974, 0.0819], ["Si", 0.7575, 0.2459, 0.0824], ["Si", 0.5041, 0.495, 0.0813], ["Si", 0.7521, 0.7462, 0.0821], ["Ge", 0.123, 0.3759, 0.0473], ["Si", 0.3755, 0.1171, 0.0401], ["Ge", 0.1248, 0.8628, 0.0424], ["Si", 0.3868, 0.6262, 0.0396], ["Ge", 0.6332, 0.3686, 0.0395], ["Si", 0.8957, 0.1294, 0.0419], ["Ge", 0.6292, 0.8723, 0.039], ["Si", 0.8735, 0.6095, 0.0449], ["Si", 0.0231, 0.2541, 0.0002], ["Ge", 0.249, 0.9716, 0.9846], ["Si", 0.0161, 0.7075, 0.0045], ["Ge", 0.2327, 0.5124, 0.0047], ["Si", 0.5348, 0.2106, 0.0005], ["Ge", 0.7612, 0.0149, 0.0006], ["Si", 0.4819, 0.7724, 0.997], ["Ge", 0.7532, 0.5028, 0.9917], ["Si", 0.2509, 0.3247, 0.7711], ["Si", 0.1766, 0.6566, 0.7044], ["Hf", 0.0353, 0.5532, 0.8757], ["O", 0.6759, 0.299, 0.7802], ["Si", 0.0205, 0.0526, 0.5062], ["O", 0.6263, 0.7148, 0.5278], ["O", 0.6787, 0.9429, 0.5215], ["O", 0.5804, 0.5349, 0.7552], ["O", 0.0667, 0.6926, 0.5459], ["O", 0.1989, 0.2594, 0.89], ["O", 0.1381, 0.2053, 0.9745], ["O", 0.8925, 0.0936, 0.5265], ["O", 0.8056, 0.8765, 0.6515], ["Hf", 0.2283, 0.6363, 0.5156], ["Hf", 0.7075, 0.4151, 0.7264], ["Hf", 0.4956, 0.946, 0.7703], ["Si", 0.5775, 0.5491, 0.8495], ["O", 0.4073, 0.5508, 0.5227], ["O", 0.2978, 0.3314, 0.5396], ["O", 0.0488, 0.145, 0.8375], ["Si", 0.063, 0.254, 0.8682], ["O", 0.4443, 0.5338, 0.8301], ["Si", 0.6346, 0.6612, 0.7726], ["O", 0.1522, 0.5662, 0.6668], ["Si", 0.5895, 0.7391, 0.9125], ["O", 0.9603, 0.7055, 0.6313], ["O", 0.0527, 0.9277, 0.6417], ["O", 0.5174, 0.5639, 0.4443], ["Si", 0.188, 0.8626, 0.6474], ["O", 0.5741, 0.3062, 0.7068], ["O", 0.5694, 0.7214, 0.9609], ["O", 0.1986, 0.7596, 0.6131], ["O", 0.6413, 0.4156, 0.8522], ["O", 0.9769, 0.3609, 0.5214], ["Hf", 0.2945, 0.2583, 0.9408], ["Si", 0.9752, 0.8094, 0.5399], ["Si", 0.7159, 0.3065, 0.8268], ["O", 0.1955, 0.2552, 0.4516], ["O", 0.8721, 0.8867, 0.4226], ["O", 0.9221, 0.4686, 0.9122], ["O", 0.6685, 0.1924, 0.8516], ["O", 0.0062, 0.0552, 0.4568], ["Si", 0.2463, 0.8825, 0.8208], ["O", 0.1105, 0.3023, 0.7583], ["O", 0.4755, 0.1122, 0.8887], ["O", 0.7228, 0.7804, 0.8977], ["O", 0.5689, 0.6035, 0.8939], ["O", 0.5572, 0.9474, 0.6494], ["Si", 0.716, 0.8096, 0.506], ["O", 0.72, 0.3903, 0.6022], ["O", 0.7331, 0.3091, 0.9253], ["O", 0.3723, 0.3849, 0.4208], ["O", 0.7386, 0.0609, 0.6131], ["Hf", 0.2895, 0.4077, 0.8515], ["Si", 0.822, 0.4504, 0.6297], ["O", 0.7627, 0.2664, 0.4571], ["O", 0.1253, 0.1408, 0.5203], ["O", 0.9788, 0.7254, 0.894], ["O", 0.3073, 0.6246, 0.7238], ["O", 0.2503, 0.536, 0.5755], ["O", 0.9305, 0.7668, 0.9713], ["O", 0.3151, 0.0602, 0.9437], ["O", 0.5164, 0.7511, 0.7745], ["O", 0.6883, 0.7905, 0.4575], ["Si", 0.3617, 0.4506, 0.5571], ["O", 0.4871, 0.4092, 0.5806], ["O", 0.0541, 0.9118, 0.5169], ["O", 0.3424, 0.2943, 0.7339], ["O", 0.0781, 0.3861, 0.8459], ["O", 0.7739, 0.4781, 0.6729], ["Si", 0.459, 0.2194, 0.7174], ["Si", 0.7023, 0.9848, 0.6529], ["O", 0.1367, 0.9411, 0.7952], ["O", 0.4138, 0.3534, 0.8922], ["O", 0.9353, 0.6106, 0.8281], ["Hf", 0.8494, 0.7658, 0.8543], ["O", 0.1214, 0.9295, 0.9532], ["O", 0.7542, 0.6983, 0.7488], ["O", 0.2628, 0.4689, 0.7871], ["O", 0.9136, 0.8725, 0.5795], ["O", 0.1091, 0.6192, 0.4198], ["O", 0.9569, 0.4325, 0.4417], ["Hf", 0.9656, 0.8904, 0.9294], ["O", 0.8585, 0.7761, 0.5122], ["O", 0.3077, 0.9506, 0.6474], ["O", 0.2216, 0.8994, 0.8685], ["O", 0.4246, 0.1332, 0.6795], ["O", 0.6653, 0.4224, 0.527], ["O", 0.2742, 0.4208, 0.964], ["O", 0.9518, 0.4707, 0.6125], ["Hf", 0.7406, 0.0732, 0.5554], ["O", 0.668, 0.64, 0.822], ["O", 0.6677, 0.9714, 0.7775], ["Hf", 0.1009, 0.6043, 0.6128], ["O", 0.12, 0.6181, 0.9858], ["O", 0.2615, 0.7351, 0.4648], ["Hf", 0.3659, 0.6202, 0.778], ["O", 0.9174, 0.3293, 0.9751], ["Hf", 0.9203, 0.6511, 0.7688], ["O", 0.3707, 0.8543, 0.9797], ["Si", 0.4298, 0.9852, 0.6727], ["O", 0.5137, 0.1274, 0.7521], ["Hf", 0.5948, 0.5677, 0.4974], ["Hf", 0.3769, 0.9695, 0.8918], ["O", 0.827, 0.2715, 0.7246], ["Si", 0.8762, 0.336, 0.9269], ["O", 0.8656, 0.4755, 0.7593], ["Hf", 0.9754, 0.9968, 0.8131], ["O", 0.7583, 0.5556, 0.4738], ["O", 0.6365, 0.1133, 0.9868], ["O", 0.6291, 0.2133, 0.5565], ["O", 0.3808, 0.9533, 0.8185], ["O", 0.8377, 0.9908, 0.9551], ["Si", 0.9325, 0.8482, 0.6281], ["O", 0.9609, 0.2382, 0.9031], ["O", 0.211, 0.5518, 0.8776], ["O", 0.6194, 0.1191, 0.4197], ["O", 0.717, 0.0566, 0.6944], ["O", 0.1815, 0.7979, 0.6909], ["O", 0.9006, 0.8241, 0.7988], ["Si", 0.6196, 0.3544, 0.5677], ["Hf", 0.572, 0.2602, 0.8979], ["Hf", 0.1479, 0.3153, 0.5065], ["O", 0.2935, 0.2628, 0.8124], ["O", 0.4803, 0.2595, 0.9582], ["O", 0.9162, 0.9349, 0.8681], ["Hf", 0.7127, 0.1249, 0.7481], ["O", 0.1701, 0.4996, 0.4915], ["O", 0.4305, 0.92, 0.7162], ["O", 0.4877, 0.834, 0.8976], ["O", 0.0672, 0.648, 0.7373], ["O", 0.8826, 0.1132, 0.7773], ["Hf", 0.9372, 0.3013, 0.7726], ["O", 0.8597, 0.3278, 0.8269], ["O", 0.2705, 0.7445, 0.8047], ["Hf", 0.8418, 0.4028, 0.4864]]}, "definitions": "The barrier for holes is the channel's valence edge less the insulator's, and that for electrons is the insulator's conduction edge less the channel's. By our own rule, the glass's valence edge passes over one filled level for every 20 anions, which in oxides usually puts it 0.2 to 0.7 eV under the highest, and with nitrogen can put it further. Its conduction edge passes over up to as many empty levels that are spread over fewer than ten atoms.", "run_times": ["r²SCAN and HSE06 on the channel's crystal in our DFT code (8 atoms): 120 s on 16 vCPUs (Intel Xeon).", "melt, quench and vibrations of the glass with PET-MAD, 6 runs (108 atoms): 848 to 2,033 s each on 4 vCPUs (AMD EPYC, Intel Xeon).", "r²SCAN relaxation of the glass in our DFT code, 6 runs (108 atoms): 125 to 521 s each on 16 vCPUs (AMD EPYC, Intel Xeon).", "levels of the glass in our DFT code, once with HSE06 and twice with dielectric-dependent PBE0, 6 runs (108 atoms): 339 to 556 s each on 16 vCPUs (AMD EPYC).", "melt and quench of the insulator on the channel with PET-MAD, 10 runs (224 atoms): 1,033 to 1,814 s each on 16 vCPUs (AMD EPYC).", "r²SCAN relaxation of the stack in our DFT code, 10 runs (224 atoms): 149 to 433 s each on 16 vCPUs (AMD EPYC, Intel Xeon)."]}